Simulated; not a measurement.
{"formula": "BN", "space_group": "F-43m", "property": "an insulator's onset of absorption, refractive index and limiting solar efficiency", "method": {"name": "an absorption spectrum, starting from the crystal as relaxed in r²SCAN", "program": "dft", "settings": {"gap": "G0W0", "wavelength": 589, "thickness": 500}, "run_in": "r²SCAN", "by_quantity": ["optical gap: r²SCAN with independent particles and G₀W₀'s gap, where absorption reaches 1 per μm; by direct transitions alone, 4.97 eV above the indirect gap", "band gap: G₀W₀ from r²SCAN", "birefringence: r²SCAN with independent particles and G₀W₀'s gap, at 589 nm; in size", "birefringence: r²SCAN with independent particles and G₀W₀'s gap, at long wavelengths; in size", "electronic permittivity: r²SCAN with independent particles and G₀W₀'s gap", "refractive index: r²SCAN with independent particles and G₀W₀'s gap, at 589 nm", "refractive index: r²SCAN with independent particles and G₀W₀'s gap, at long wavelengths"], "in_general": "Direct transitions are summed as independent particles, usually on r²SCAN's bands, and all are moved by one shift, to the chosen method's least direct gap. Excitons, local fields, phonons and spin–orbit coupling are left out. Abbe numbers are typically a quarter too high, and absorption near the edge is often only half the measured. The DFT code gives the shifted dielectric function and the gap's transitions, from few k-points, since it interpolates by k·p theory. Our own scripts work out the absorption, indices, Kane energy and a film's limiting efficiency under NREL's ASTM G173 spectrum.", "caveats": ["A shift to G₀W₀'s gap, with no excitons to draw the absorption back down, tends to make the index and its dispersion too low, most where the gap is wide."]}, "notes": ["A shift to G₀W₀'s gap, with no excitons to draw the absorption back down, tends to make the index and its dispersion too low, most where the gap is wide. Our tests of the index and the Abbe number were with HSE06's gap."], "values": {"photon_energy_at_which_absorption_reaches_1_per_μm_in_eV": "11.57 (by direct transitions alone, 4.97 eV above the indirect gap)", "height_of_the_onset_of_absorption_above_the_band_gap_in_eV": 4.97, "Kane_energy_of_the_transition_across_the_least_direct_gap_in_eV": 16.9, "spread_of_the_onset_of_absorption_between_polarisations_in_eV": 0, "absorption_coefficient_at_589_nm_in_per_μm": 0, "limiting_solar_efficiency_of_a_film_500_nm_thick_in_%": 0, "refractive_index_at_589_nm": 2.01, "refractive_index_at_589_nm_if_that_lies_below_the_direct_gap": 2.01, "long-wave_refractive_index_by_independent_particles": 2.0, "electronic_permittivity_by_independent_particles": 3.99, "birefringence_at_589_nm": 0, "birefringence_at_589_nm_if_that_lies_below_the_direct_gap": 0, "long-wave_birefringence_by_independent_particles": 0, "Abbe_number": 107.6, "band_gap_by_G₀W₀_to_which_the_spectrum_is_moved_in_eV": 6.6}, "structure": {"cell": {"a": 3.61}, "sites": [["B", "4a", 0, 0, 0], ["N", "4c", 0.25, 0.25, 0.25]], "relaxed_in": "r²SCAN", "starting_structure": "a measured one from the Crystallography Open Database"}, "notes_on_the_results": {"notes": ["Optical spectrum by independent particles, in the DFT code with r²SCAN, without excitons, local fields, phonons or spin–orbit coupling. Every transition is moved up by 1.99 eV, which makes the least direct gap the same as in G₀W₀ from r²SCAN, 11.57 eV. The band gap in G₀W₀ from r²SCAN is 6.60 eV, and without phonons nothing is absorbed between the two.", "The transition across r²SCAN's least direct gap, at Γ, is allowed: its Kane energy 2|p|²/m is 16.90 eV, as a mean over polarisations. Both ends of the gap are degenerate there, and the Kane energy is for one state at one end, summed over those at the other. If their numbers differ, that one state is at the end with fewer.", "Averaged over polarisations, absorption reaches 1 per μm (10⁴ cm⁻¹) at 11.57 eV, which is 4.97 eV above the band gap of 6.60 eV, and 10 per μm at 11.58 eV. At 589 nm (2.10 eV) there is none.", "Up to 19 eV, the mean ε₂ has peaks of 17 at 14.9 eV and 6.8 at 17.4 eV.", "With the ions held, the mean permittivity is 3.99 in the static limit, for a long-wave index of 2.00. At 589 nm the refractive index is 2.01. The index rises by 0.0094 from 656 to 486 nm, for an Abbe number of 107.6.", "So wide a gap takes little sunlight: a film 500 nm thick would have a limiting efficiency of 0.0%."]}, "run_times": {"this_calculation": ["G₀W₀@r²SCAN quasiparticle energies with their ground state, 6 runs (2 atoms): from 1 s (3×3×3 k-mesh, 31 bands, 100 eV screening cutoff) to 11 s (8×8×8 k-mesh, 31 bands, 100 eV screening cutoff) on 4 vCPUs (Intel Xeon), summing to 34 s.", "r²SCAN single point with band energies (2 atoms, 9×9×9 k-mesh, bands at 13 k-points): 2 s on 4 vCPUs (Intel Xeon).", "r²SCAN single point with independent-particle optics, 2 runs (2 atoms, 11×11×11 k-mesh): 4 s (1 k-point for the optics, 5 empty bands) and 9 s (6 empty bands) on 4 vCPUs (Intel Xeon).", "Together these used 3.3 vCPU-minutes."]}}